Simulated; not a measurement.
{"formula": "Ni6RhZn", "space_group": "Fmmm", "property": "optical response and colour of a metal", "method": {"name": "r²SCAN", "program": "dft", "known_error": "In our tests on 21 metals, its reflectance near 633 nm missed the measured one by 4 percentage points in the median, but by 19 to 28 in copper, TiN and AuAl₂, and in an earlier test by 38 in VN."}, "notes": ["The spectrum is that of independent particles, without local fields or spin–orbit coupling. The free electrons' damping isn't calculated, but taken as 0.1 eV. The transitions between bands are smeared by 0.1 eV, and their lifetimes, which would smooth peaks and dips, are left out.", "A reflectance is a flat surface's at normal incidence, and the colour is that of its mirror reflection in daylight. They and ε are means over polarisations. The film is free-standing and has that mean ε, and the sunlight is AM1.5G. The sphere is far smaller than the wavelength, and a value for a range is a mean over photon energy.", "These are the figures of the magnetic order that is given, and can change much with that order. The plasma energy and colour can be far off if the moments are false.", "The lowest plasmon is taken as the first energy at which ε₁ rises through zero with an ε₂ under 2, or under 5 if that zero is sharp.", "The remaining notes are on the crystal's structure and ground state.", "r²SCAN can give a metal moments that are too large, or that the real one lacks, and can choose the wrong order."], "values": {"unscreened_plasma_energy_of_free_electrons_eV": 4.85, "least_unscreened_plasma_energy_over_polarisations_eV": 4.75, "polarisation_of_plasmon_and_onset": "none, as they are those of the mean ε", "lowest_plasmon_eV": null, "interband_onset_eV": null, "reflectance_percent": {"450 nm": 64, "550 nm": 66, "633 nm": 69, "650 nm": 69}, "permittivity_at_633_nm": {"ε1": -13, "ε2": 22}, "interband_ε2": {"0.5 eV": 110, "0.75 eV": 82, "1 eV": 57, "1.25 eV": 43, "1.5 eV": 30, "2 eV": 21, "3 eV": 12, "5 eV": 5.3}, "plasmonic_quality_−ε1/ε2_at_633_nm": 0.6, "colour_CIELAB": {"L*": 85, "a*": 1, "b*": 2, "C*": 2}, "sunlight_absorbed_by_an_opaque_piece_percent": 28, "daylight_through_a_10_nm_film_percent": 20, "width_of_hyperbolic_range_eV": 0.0, "absorption_of_a_small_sphere_in_water_um2_per_um3": {"400 to 700 nm": 14, "700 to 1350 nm": 3.2}, "mean_interband_ε2_from_800_to_2500_nm": 61}, "structure": {"cell": {"a": 5.034, "b": 7.088, "c": 10.124}, "sites": [["Ni", "8i", 0, 0, 0.2491], ["Ni", "16j", 0.25, 0.25, 0.1313], ["Rh", "4a", 0, 0, 0], ["Zn", "4b", 0, 0, 0.5]], "relaxed_in": "r²SCAN", "starting_structure": "a calculated one from the Alexandria database"}, "ground_state": {"method": "r²SCAN", "program": "dft", "energy_above_hull_meV_per_atom": 56, "magnetic_order": "ferromagnetic"}, "notes_on_the_results": {"notes": ["The free electrons' plasma energy is 4.85 eV (5.0 along a, 4.7 along b and 4.8 along c). The mean ε₁ first rises through zero at 10.93 eV, but with an ε₂ of 2.1 that is too damped to count as a plasmon. With such a loss a zero counts only if its width is under a fifth of its energy, and this one's width is 10.84 eV. The mean ε has no plasmon up to 24 eV.", "The mean ε₂ of the transitions between bands is already over 1 at 0.3 eV, the lowest energy that is looked at, so no onset is given.", "The absorption of a small sphere of it in water has no strong, clear peak between 0.5 and 5 eV, but rises to 87 μm² per μm³ by 5 eV. The sphere's plasmon needs ε₁ near −3.5 and a small ε₂."]}, "run_times": {"this_property": ["r²SCAN single point with independent-particle optics (8 atoms, 1,024 k-points, 512-point k-mesh for the optics, 139 bands, k·p interpolation between the k-points, spin-polarised): 2.4 min on 16 vCPUs (Intel Xeon)."]}}